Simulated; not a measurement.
{"title": "HF turning OH into H₂O, with H₂O as the proton's relay, on hydroxylated MgO(111), with 13.1 bridging OH per nm²", "sort": "an anion's removal by an acid", "process": "chemical etching, by neutral molecules or atoms in a vacuum, with no ions, light or solvent", "equation": "*Mg + *OH + HF(g) + H₂O(g) → *Mg–F + H₂O(g) + H₂O(g)", "notation": "A star marks an atom that is bound to the rest of the solid, a dot a dangling bond, and (g) one molecule or atom in the gas.", "surface": "hydroxylated MgO(111), with 13.1 bridging OH per nm².", "molecules": ["HF, hydrogen fluoride", "H₂O, water"], "series": [{"series": "A molecule parts over two of the surface's atoms (the proton's relay: H₂O; the surface: hydroxylated MgO(111), with 13.1 bridging OH per nm²; the atoms to which its halves are drawn: Mg and OH)", "what_changes": "the etchant", "here": "HF"}, {"series": "A molecule parts over two of the surface's atoms (the etchant: HF; the surface: hydroxylated MgO(111), with 13.1 bridging OH per nm²; the atoms to which its halves are drawn: Mg and OH)", "what_changes": "the proton's relay", "here": "H₂O"}, {"series": "A molecule parts over two of the surface's atoms (the etchant: HF; the proton's relay: H₂O; the atoms to which its halves are drawn: a cation and OH)", "what_changes": "the surface and its site", "here": "hydroxylated MgO(111), with 13.1 bridging OH per nm²; Mg and OH"}], "method": {"slab": "The slab was cut from the bulk crystal, with 3 layers of Mg, of which the lowest is held. Both its outer planes are of OH. For this record DFT relaxed all but the 36 held atoms of the slab's 108 (Mg₃₆H₂₄O₄₈), in a periodic cell of 10.28 by 10.28 Å at 120° (0.91 nm²) that is 25 Å high. The cell's sides and the held atoms' places were set beforehand, with our DFT code, another plane-wave PAW code.", "dft": "Plane-wave PAW DFT in VASP 6.6.1, with a cutoff of 500 eV, the Γ point alone, Gaussian smearing of 0.01 eV and a dipole correction. Each gas is one molecule in a box, at the same cutoff. The PAW datasets are VASP's F_GW_new, H_GW, Mg and O_GW_new, whose projectors are applied in real space on slabs. Structures were converged on r²SCAN+rVV10's own forces, to 0.03 eV/Å unless a doubt says otherwise, by our optimiser, in which a learned potential only chooses the next point. Each energy is then a single point from a fresh start, with its total moment held at a whole number. Where a closed shell on a slab had orbitals that polarise easily, or a narrow gap, a start with opposed moments was tried too, and a triplet if that won, if the gap was narrow or, in r²SCAN+rVV10, if one atom had filled and empty levels close together. A molecule with a small gap was tried at other total moments. Other methods began from r²SCAN+rVV10's moments, and on a slab kept an open shell's total. The lowest state is given, and that search can miss a lower one. The values in HSE06-D3(BJ), rev-vdW-DF2 and RPBE are such single points on r²SCAN+rVV10's structures, and not those methods' own minima or saddles. RPBE has no dispersion term, so can put a state that dispersion binds, as it does a large adsorbed molecule, far too high. Short launches in RPBE start each run, seed its spins, and print the charges of r²SCAN+rVV10's orbitals, which they then hold still. Their energies and forces, of which VASP can warn, aren't used. HSE06's exact exchange is on VASP's coarser grid (PRECFOCK = Fast), which by an estimate puts about 1% of such cases off by 0.02 to 0.05 eV, or over 10% of a small value.", "search": "Paths were searched with the potential PET-MAD (PET-MAD-S 1.6, learned from r²SCAN without spin), with D3(BJ) added. From 6 choices of reacting atoms it relaxed 240 poses with the bonds half made, tried to climb from 20 of them to saddles, and drove the bonds from 78 other starts, and found 0 paths. The choices were of these sorts: over two bonded atoms; over two atoms that aren't bonded. 2 of the lowest paths were then tried in DFT. A path, or another reaction altogether, may exist. Beside those counts, a second search from 36 new starts, with another learned potential, offered DFT two further paths. The lowest product was also sought by a second search, from new starts.", "zero_point_terms": "They are harmonic, from the vibrations of 10 atoms at and around the reacting bonds, with all the others held. DFT's are from central differences of 0.03 Å, which soften the turning of an X–H, so that a free H₂'s or HF's reads up to about 200i cm⁻¹. "}, "known_errors": ["This sort of step hasn't been checked against measurements. Where 17 saddles from the same search were set against experiments, mostly for small molecules on silicon and metals, r²SCAN+rVV10's energy from the gas was off by 0.38 eV on average (70% of their mean size), and too low in 16. These checks, and any counts of repeated searches, are from calculations in our DFT code, another code. The quickest 26 of 28 steps that were searched afresh in both codes had the same sort of outcome, though in one a search found only a part of the path. Their r²SCAN+rVV10 barriers and other energies differed by a mean 0.018 eV (under 2%), and by at most 0.05 eV but for two reaction energies (0.13 and 0.28 eV), whose searches probably found different products. The other 2 weren't compared.", "In a random 44 steps with a whole barrier, a harder search from another seed moved that by a mean 0.04 eV (3%), and lowered no highest saddle by over 0.05 eV, but in two it found only a barrier 0.3 or 0.5 eV (5 or 48%) higher. Of eight with a partial or stray path, it lowered one by 1.05 eV (75% of those barriers' mean). Of 11 with no barrier, it gave a saddle in one. ", "Energies are electronic ones, extrapolated to no smearing, with no zero-point, thermal or entropy terms and no spin–orbit coupling. They hold for this slab and coverage, and the slab's size wasn't varied for this case."], "reacting_bonds": {"mechanism_searched": "The molecule's F goes to Mg. Its H goes to OH, which leaves as H₂O. The proton goes by way of H₂O, which takes it and gives up one of its own.", "where_the_product's_search_began": "over two bonded atoms", "bonds_to_form": ["Mg73–F109", "O111–H110", "O85–H112"], "bonds_to_break": ["F109–H110", "O111–H112"], "bonds_free_to_break_or_stay": ["O85–Mg73", "O85–Mg74", "O85–Mg83"]}, "outcome": "No path for this step was found, so the barrier is unknown. The search ended thus: “What stays took another site.” The product is the lowest that a separate search with the potential found, relaxed by DFT.", "values": [{"quantity": "barrier", "definition": "No path was found.", "eV": null}, {"quantity": "adsorption energy", "definition": "The energy of the adsorbed complex less that of the reactants apart. It's negative where the gas binds, before it reacts. Only places near the reacting sites were searched.", "eV": {"r²SCAN+rVV10": -1.32, "HSE06-D3(BJ)": -1.23, "rev-vdW-DF2": -1.21, "RPBE": -0.64}, "agreement": "The slab's 3 methods with dispersion agree on the sign, and span 0.11 eV, or 8% of r²SCAN+rVV10's value. RPBE, without dispersion, has the same sign as r²SCAN+rVV10.", "zero_point_term_to_add_eV": {"r²SCAN+rVV10": 0.17}}, {"quantity": "reaction energy", "definition": "The energy of the products apart less that of the reactants apart. It's negative where the step releases energy.", "eV": {"r²SCAN+rVV10": -0.94, "HSE06-D3(BJ)": -0.88, "rev-vdW-DF2": -0.92, "RPBE": -1.05}, "agreement": "The slab's 3 methods with dispersion agree on the sign, and span 0.06 eV, or 6% of r²SCAN+rVV10's value. RPBE, without dispersion, has the same sign as r²SCAN+rVV10.", "zero_point_term_to_add_eV": {"r²SCAN+rVV10": 0.02}}], "states": {"about": "All of these are r²SCAN+rVV10's, unless a key names another method. An atom's number is its place in the cell, and a bonded neighbour is any atom within about 1.3 times the sum of the covalent radii, which at a saddle can be a mere contact. Energies count from the surface before the step, with any arriving gas far away. Stiff vibrations are the harmonic ones above 1300 cm⁻¹, of the atoms around the reacting bonds alone. A slab's gap and edges are those of the whole thin slab at its k-points, surface states and underside included, so they aren't the material's own. Where a molecule has no bound empty level, its LUMO is a state of its box. The dipole is the whole cell's, and is positive where its positive end is on top. Bader's charges are from VASP's smooth valence density, in basins that critic2 found, and in tests lay up to 0.23 e from those of our DFT code (about 6% of Si's, and 10% of H's). ", "in_order": [{"state": "the surface before the step", "is": "a minimum", "lengths_Å": {"O85–Mg73": 2.01, "O85–Mg74": 2.01, "O85–Mg83": 2.01}, "stiff_vibrations_per_cm": [3909], "bonded_neighbours_Å": {"Mg73": "O88 2.01, O96 2.01, O85 2.01, O64 2.10, O61 2.10, O65 2.10", "Mg74": "O89 2.01, O86 2.01, O85 2.01, O65 2.10, O69 2.10, O62 2.10", "Mg83": "O95 2.01, O94 2.01, O85 2.01, O62 2.10, O61 2.10, O71 2.10", "O85": "H97 0.95, Mg73 2.01, Mg83 2.01, Mg74 2.01"}, "bader_charges_e": {"Mg73": 1.67, "Mg74": 1.67, "Mg83": 1.67, "O85": -1.44}, "gap_eV": {"r²SCAN+rVV10": 3.22, "HSE06-D3(BJ)": 3.84}, "band_edges_from_the_vacuum_eV": {"r²SCAN+rVV10": {"highest_filled": -3.82, "lowest_empty": -0.6}, "HSE06-D3(BJ)": {"highest_filled": -4.51, "lowest_empty": -0.67}}, "dipole_e_Å": 0.01}, {"state": "the first arriving gas", "is": "a molecule of HF", "lengths_Å": {"F109–H110": 0.92}, "stiff_vibrations_per_cm": [4055], "bonded_neighbours_Å": {"F109": "H110 0.92", "H110": "F109 0.92"}, "bader_charges_e": {"F109": -0.77, "H110": 0.77}, "homo_lumo_gap_eV": {"r²SCAN+rVV10": 9.72, "HSE06-D3(BJ)": 10.73}}, {"state": "the second arriving gas", "is": "a molecule of H₂O", "lengths_Å": {"O111–H112": 0.96}, "stiff_vibrations_per_cm": [1629, 3778, 3882], "bonded_neighbours_Å": {"O111": "H112 0.96, H113 0.96", "H112": "O111 0.96"}, "bader_charges_e": {"O111": -1.25, "H112": 0.62}, "homo_lumo_gap_eV": {"r²SCAN+rVV10": 7.19, "HSE06-D3(BJ)": 7.95}}, {"state": "the adsorbed complex", "is": "a minimum off the path, the lowest that was found with the gas whole, which may lie at another site", "energy_eV": -1.32, "lengths_Å": {"O111–H110": 1.48, "F109–H110": 0.99, "O111–H112": 1.03, "H112–O87": 1.56, "F109–H97": 2.05}, "stiff_vibrations_per_cm": [1643, 2568, 2849, 3816, 3829], "bonded_neighbours_Å": {"O87": "H99 0.97, Mg76 2.08, Mg84 2.12, Mg75 2.17", "H97": "O85 0.96", "F109": "H110 0.99", "H110": "F109 0.99", "O111": "H113 0.96, H112 1.03", "H112": "O111 1.03"}, "bader_charges_e": {"O87": -1.44, "H97": 0.64, "F109": -0.83, "H110": 0.76, "O111": -1.3, "H112": 0.68, "sum over the atoms from the gas": -0.08}, "gap_eV": {"r²SCAN+rVV10": 3.28, "HSE06-D3(BJ)": 3.81}, "dipole_e_Å": -0.45}, {"state": "the surface after the step", "is": "a minimum", "lengths_Å": {"Mg73–F109": 1.99}, "bonded_neighbours_Å": {"Mg73": "F109 1.99, O96 2.01, O88 2.01, O65 2.09, O61 2.09, O64 2.09", "Mg74": "F109 1.99, O89 2.01, O86 2.01, O65 2.09, O62 2.09, O69 2.09", "Mg83": "F109 1.99, O94 2.01, O95 2.01, O62 2.09, O61 2.09, O71 2.09", "F109": "Mg83 1.99, Mg74 1.99, Mg73 1.99"}, "bader_charges_e": {"Mg73": 1.67, "Mg74": 1.67, "Mg83": 1.67, "F109": -0.88}, "gap_eV": {"r²SCAN+rVV10": 3.28, "HSE06-D3(BJ)": 3.88}, "band_edges_from_the_vacuum_eV": {"r²SCAN+rVV10": {"highest_filled": -4.11, "lowest_empty": -0.82}, "HSE06-D3(BJ)": {"highest_filled": -4.82, "lowest_empty": -0.94}}, "dipole_e_Å": -0.13, "other_bonds_since_the_reactants": "Mg74–F109 and Mg83–F109 formed"}, {"state": "the first leaving gas", "is": "a molecule of H₂O", "lengths_Å": {"O85–H112": 0.96}, "stiff_vibrations_per_cm": [1633, 3777, 3880], "bonded_neighbours_Å": {"O85": "H97 0.96, H112 0.96", "H112": "O85 0.96"}, "bader_charges_e": {"O85": -1.22, "H112": 0.61}, "homo_lumo_gap_eV": {"r²SCAN+rVV10": 7.2, "HSE06-D3(BJ)": 7.96}}, {"state": "the second leaving gas", "is": "a molecule of H₂O", "lengths_Å": {"O111–H110": 0.96}, "stiff_vibrations_per_cm": [1630, 3780, 3883], "bonded_neighbours_Å": {"H110": "O111 0.96", "O111": "H110 0.96, H113 0.96"}, "bader_charges_e": {"H110": 0.62, "O111": -1.24}, "homo_lumo_gap_eV": {"r²SCAN+rVV10": 7.2, "HSE06-D3(BJ)": 7.95}}]}, "structures": {"about": "Positions in Å of the reacting groups and the atoms that hold them, with the vacuum along +z. The minima and saddles are r²SCAN+rVV10's. The slab is periodic in its plane, so two bonded atoms may be printed a cell apart.", "the surface before the step": "O61 -2.57 4.45 11.65; O62 -2.57 7.41 11.65; O64 0.00 2.96 11.65; O65 0.00 5.93 11.65; O69 0.00 8.90 11.65; O71 -5.14 5.93 11.65; Mg73 -0.86 4.45 12.87; Mg74 -0.86 7.41 12.87; Mg83 -3.43 5.93 12.87; O85 -1.71 5.93 13.93; O86 -1.71 8.89 13.93; O88 0.85 4.45 13.93; O89 0.85 7.41 13.93; O94 -4.28 4.45 13.93; O95 -4.28 7.41 13.93; O96 -1.71 2.96 13.93; H97 -1.72 5.93 14.88", "the surface after the step": "O61 -2.57 4.45 11.64; O62 -2.57 7.41 11.64; O64 0.00 2.96 11.65; O65 0.00 5.93 11.64; O69 0.00 8.89 11.65; O71 -5.14 5.93 11.65; Mg73 -0.86 4.45 12.85; Mg74 -0.86 7.41 12.85; Mg83 -3.42 5.93 12.85; O86 -1.71 8.87 13.92; O88 0.83 4.46 13.92; O89 0.83 7.40 13.92; O94 -4.26 4.46 13.92; O95 -4.26 7.40 13.92; O96 -1.71 2.99 13.92; F109 -1.71 5.93 13.87"}, "run_times": ["search for the step's paths with the learned potential PET-MAD and D3(BJ), 2 runs (113 atoms): 4,998 to 10,991 s each on 16 vCPUs (AMD EPYC).", "starts for a second search with the learned potential PET-MAD and D3(BJ), 2 runs (113 atoms): 287 to 329 s each on 8 vCPUs (AMD EPYC).", "searches for saddles and their ends with a learned potential, and not DFT, 2 runs (113 atoms): 51 to 65 s each on one shared H100.", "single points on a second search's paths with the learned potential PET-MAD and D3(BJ), 2 runs (113 atoms): 171 to 251 s each on 4 vCPUs (AMD EPYC, Intel Xeon).", "r²SCAN+rVV10 relaxation in VASP, with the learned potential PET-MAD choosing the steps, 10 runs (107 to 113 atoms): 199 to 921 s each on 32 vCPUs (AMD EPYC, Intel Xeon).", "r²SCAN+rVV10 single point in VASP, after a rough start in RPBE, 10 runs (107 to 113 atoms): 203 to 924 s each on 32 vCPUs (AMD EPYC, Intel Xeon).", "r²SCAN+rVV10 relaxation of a molecule in VASP, with the learned potential PET-MAD choosing the steps, 4 runs (2 to 3 atoms): 79 to 112 s each on 8 vCPUs (AMD EPYC).", "r²SCAN+rVV10 single point of a molecule in VASP, after a rough start in RPBE, 4 runs (2 to 3 atoms): 91 to 103 s each on 8 vCPUs (AMD EPYC).", "r²SCAN+rVV10 search for saddles and their ends in VASP, with the learned potential PET-MAD choosing the steps, 2 runs (113 atoms): 4,653 to 10,194 s each on 32 vCPUs (AMD EPYC, Intel Xeon).", "search for the lowest product with the learned potential PET-MAD and D3(BJ), 2 runs (110 to 113 atoms): 170 to 238 s each on 16 vCPUs (AMD EPYC).", "first guesses at the step's saddles with the learned potential PET-MAD and D3(BJ) (110 atoms): 263 s on 16 vCPUs (AMD EPYC).", "relaxations with a learned potential, and not DFT (107 atoms): 15 s on one shared H100.", "checks of the proposed structures with the learned potential PET-MAD and D3(BJ) (110 atoms): 28 s on 8 vCPUs (AMD EPYC).", "relaxations with the learned potential PET-MAD and D3(BJ) (107 atoms): 33 s on 8 vCPUs (AMD EPYC).", "rev-vdW-DF2 single point of a molecule in VASP, after a rough start in RPBE, 4 runs (2 to 3 atoms): 31 to 41 s each on 8 vCPUs (AMD EPYC, Intel Xeon).", "RPBE single point of a molecule in VASP, after a rough start in RPBE, 4 runs (2 to 3 atoms): 17 to 22 s each on 8 vCPUs (AMD EPYC, Intel Xeon).", "HSE06-D3(BJ) single point of a molecule in VASP, after a rough start in RPBE, 4 runs (2 to 3 atoms): 25 to 30 s each on 8 vCPUs (AMD EPYC, Intel Xeon).", "rev-vdW-DF2 single point in VASP, after a rough start in RPBE, 4 runs (107 to 113 atoms): 116 to 348 s each on 16 vCPUs (AMD EPYC).", "RPBE single point in VASP, after a rough start in RPBE, 4 runs (107 to 113 atoms): 105 to 295 s each on 16 vCPUs (AMD EPYC).", "HSE06-D3(BJ) single point in VASP, after a rough start in RPBE, 4 runs (107 to 113 atoms): 226 to 330 s each on 32 vCPUs (AMD EPYC).", "r²SCAN+rVV10 force constants by finite differences in VASP, 4 runs (107 to 113 atoms): 854 to 3,070 s each on 32 vCPUs (AMD EPYC).", "r²SCAN+rVV10 force constants by finite differences in VASP, 4 runs (2 to 3 atoms): 263 to 425 s each on 8 vCPUs (AMD EPYC, Intel Xeon)."]}